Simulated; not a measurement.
{"layers_of": "N(CH3)2", "formula": "C2H6N", "series": "Only the coverage changes.", "face": "IrAl(110)", "about": "Part of a network of reactions for the thermal atomic layer deposition of IrAl on itself. The slab was cut from the crystal at rev-vdW-DF2's lattice (a = 3.006 Å), and is 6.5 Å thick, with its lowest 50% of atoms held and Al and Ir outermost. In rev-vdW-DF2 it had the lowest surface energy, by only 1 to 3%, of 8 endings of 5 low-index faces that aren't polar, each in its smallest cell, at chemical potentials midway between those of the film's equilibria with its two neighbouring solids. In rev-vdW-DF2's tests of this slab with Cl, CO and an adatom, a finer k-mesh than the energies' moved an energy of adsorption by up to 0.04 eV (2.2%), a wider cell (where the site was the same) by 0.02 eV (1.0%), and more held layers by 0.08 eV (4.1%), where the percentages are of those energies' mean size.", "method": "Plane-wave PAW DFT in our DFT code. rev-vdW-DF2 made the structures and vibrations, from starts that learned potentials proposed, and r²SCAN+rVV10, optB88-vdW and RPBE are single points on those structures. optB88-vdW is close kin to rev-vdW-DF2, so their agreement shows little. RPBE has no dispersion, so it binds large fragments too weakly, to the slab and to each other. A star marks what is adsorbed. Energies are electronic, with no zero-point energy unless they say so. PET-MAD ran with D3 dispersion. The slab is Al32Ir32, with its lowest 32 atoms held, in a cell of 1.02 nm² by 25 Å, with a dipole correction. Its k-mesh is 2×2 shifted for structures and 3×3 for energies, which are extrapolated from a Gaussian smearing of 0.2 eV. Each energy had a search for lower electronic states. rev-vdW-DF2's also tested for a magnet, and the other methods have spin only where it found one. Each layer is the lowest that was found with every copy whole and touching the slab, and with no atom of the slab over about 1.8 Å from its site. It has to repeat with the cell, so an order that doesn't fit is missed. Copies may not come within bonding distance, of about 1.25 single bonds, except by metal, Si or B atoms, or as bare P. Nothing here tests a layer against breaking up, or against a compound of the film.", "known_errors": ["Against 9 binding energies of H, O and small molecules on Ru, Rh and Ir, derived from measurements, the mean absolute error was 0.33 eV (29% of the mean size) in rev-vdW-DF2, 0.49 (43%) in r²SCAN+rVV10, 0.33 (29%) in optB88-vdW and 0.29 (25%) in RPBE. In rev-vdW-DF2, all of them were too strong. RPBE's error is mostly that of NH₃ and two alkanes, which it binds too weakly or not at all. In rev-vdW-DF2, 7 differences between them of over 0.2 eV (0.61 on average) were 25% off, and 100% had the right sign. So rev-vdW-DF2 missed our pass mark (0.2 eV and 25%, with differences under 50% off and 85% right in sign). Trends between faces are barely tested. No measured case had a halogen, a precursor or a large ligand, or was on Mo or a compound.", "Against the 7 densest layers seen in vacuum on Ru and Rh, the mean absolute error was 0.10 of a layer (17% of the mean size) in rev-vdW-DF2, 0.14 (23%) in r²SCAN+rVV10, 0.10 (17%) in optB88-vdW and 0.08 (14%) in RPBE. Ours end where one more molecule binds by under 30 kT, partly at assumed temperatures, and Cl's and Br's were 56% and 31% too dense in rev-vdW-DF2, though slow sticking may limit the measured ones. Against 2 measured falls of binding with coverage on Ru, the mean absolute error was 0.18 eV (41% of the mean size) in rev-vdW-DF2, 0.15 (34%) in r²SCAN+rVV10, 0.18 (40%) in optB88-vdW and 0.07 (16%) in RPBE. So rev-vdW-DF2 met our pass mark (20% in the layers, and 0.2 eV and 50% in the falls). No measured case was of a large ligand, or on Mo or a compound.", "For 42 random fragments and faces, a search twice as long from another seed differed by 0.010 eV a copy on average over 216 counts (4% of their mean change with coverage), and 0.24 at worst, where no atom of the slab had moved by over 0.8 Å. Where one had, it was 0.037 eV a copy on average over 69 counts (11% of their mean change with coverage), and 0.23 at worst.", "In 54 random cases with no spin in the narrower cells, VASP's r²SCAN+rVV10 gave the changes in a copy's mean energy with coverage within 0.011 eV of this program's on average (2.4% of their mean size), and 0.05 eV at worst."], "search": "At each count the learned potential PET-MAD began 48 to 96 relaxations, of ordered and random arrangements and of changes to the lowest. Another learned potential also ranked the lowest, with short anneals. DFT relaxed up to 4 of each count, and a lower one may exist.", "reaction": "2 CH4(g) + NH3(g) → N(CH3)2* + 2.5 H2(g)", "how_to_read": "A further copy's energy is the mean for those added since the row before. Structures have z from the clean slab's highest atom, and leave out H. Distances between copies leave out H.", "clean_face_in_rev-vdW-DF2": {"sides_Å": [[10.41, 0.0], [-3.47, 9.82]], "repeats_of_its_smallest_cell": 8, "work_function_eV": 5.22, "highest_atoms_Å": "Al 6.94 6.14 -2.25; Al 1.74 6.14 -2.25; Al 5.21 3.68 -2.25; Al 8.68 1.23 -2.25; Al 0.00 3.68 -2.25; Al 3.47 1.23 -2.25; Al 3.47 8.59 -2.25; Al -1.74 8.59 -2.25; Ir 4.34 6.14 -2.33; Ir -0.87 6.14 -2.33; Ir 2.60 3.68 -2.33; Ir 6.08 1.23 -2.33; Ir 7.81 3.68 -2.33; Ir 0.87 1.23 -2.33; Ir 0.87 8.59 -2.33; Ir 6.08 8.59 -2.33; Al 5.21 7.36 0.00; Al 0.00 7.36 0.00; Al 3.47 4.91 0.00; Al 6.94 2.45 0.00; Al -1.73 4.91 0.00; Al 1.74 2.45 0.00; Al 5.21 0.00 0.00; Al 0.00 0.00 0.00; Ir 6.08 4.91 -0.25; Ir 0.87 4.91 -0.25; Ir 4.34 2.45 -0.24; Ir 7.81 0.00 -0.24; Ir -0.87 2.45 -0.24; Ir 2.60 0.00 -0.24; Ir 2.60 7.36 -0.25; Ir -2.60 7.36 -0.25"}, "layers": [{"copies": 1, "per_nm²": 1.0, "each_further_copy_eV": {"rev-vdW-DF2": 1.36, "r²SCAN+rVV10": 1.51, "optB88-vdW": 1.31, "RPBE": 2.59, "range": "1.28 eV, 76% of their mean size (0.20 eV without RPBE)", "signs": "agree"}, "in_rev-vdW-DF2": {"copies_by_their_bonds": {"N to 1 Al and 1 Ir": 1}, "bonds_to_the_slab_Å": {"N–Al": "1.98", "N–Ir": "2.24"}, "mean_bader_charge_e": -0.59, "work_function_eV": 4.54, "largest_move_of_a_slab_atom_Å": 0.21, "structure_Å": "C 1.90 5.81 2.51; N 3.06 6.15 1.67; C 4.06 6.74 2.57"}}, {"copies": 2, "per_nm²": 2.0, "each_further_copy_eV": {"rev-vdW-DF2": 1.27, "r²SCAN+rVV10": 1.38, "optB88-vdW": 1.21, "RPBE": 2.56, "range": "1.35 eV, 84% of their mean size (0.17 eV without RPBE)", "signs": "agree"}, "mean_of_all_copies_eV": {"rev-vdW-DF2": 1.32, "r²SCAN+rVV10": 1.44, "optB88-vdW": 1.26, "RPBE": 2.57}, "in_rev-vdW-DF2": {"copies_by_their_bonds": {"N to 1 Al and 1 Ir": 2}, "bonds_to_the_slab_Å": {"N–Al": "1.98", "N–Ir": "2.24"}, "to_the_nearest_other_copy_Å": "4.14", "mean_bader_charge_e": -0.61, "work_function_eV": 4.0, "largest_move_of_a_slab_atom_Å": 0.2, "structure_Å": "C 3.59 0.82 2.47; N 4.75 1.22 1.66; C 5.72 1.82 2.59; C -3.36 5.73 2.47; N -2.19 6.13 1.66; C -1.23 6.73 2.59"}}, {"copies": 3, "per_nm²": 2.9, "each_further_copy_eV": {"rev-vdW-DF2": 1.37, "r²SCAN+rVV10": 1.52, "optB88-vdW": 1.28, "RPBE": 2.76, "range": "1.48 eV, 85% of their mean size (0.24 eV without RPBE)", "signs": "agree"}, "mean_of_all_copies_eV": {"rev-vdW-DF2": 1.33, "r²SCAN+rVV10": 1.47, "optB88-vdW": 1.27, "RPBE": 2.64}, "in_rev-vdW-DF2": {"copies_by_their_bonds": {"N to 1 Al and 1 Ir": 3}, "bonds_to_the_slab_Å": {"N–Al": "1.98 to 2.00", "N–Ir": "2.25 to 2.26"}, "to_the_nearest_other_copy_Å": "3.51 to 3.58", "mean_bader_charge_e": -0.62, "work_function_eV": 3.7, "largest_move_of_a_slab_atom_Å": 0.21, "structure_Å": "C 6.54 6.15 2.48; N 6.55 7.37 1.66; C 6.84 8.48 2.57; C 3.28 8.86 2.55; N 2.14 8.52 1.68; C 1.15 7.88 2.56; C 3.08 1.22 2.50; N 3.06 2.44 1.68; C 3.28 3.57 2.60"}}, {"copies": 4, "per_nm²": 3.9, "each_further_copy_eV": {"rev-vdW-DF2": 1.26, "r²SCAN+rVV10": 1.37, "optB88-vdW": 1.17, "RPBE": 2.72, "range": "1.55 eV, 95% of their mean size (0.20 eV without RPBE)", "signs": "agree"}, "mean_of_all_copies_eV": {"rev-vdW-DF2": 1.32, "r²SCAN+rVV10": 1.44, "optB88-vdW": 1.24, "RPBE": 2.66}, "in_rev-vdW-DF2": {"copies_by_their_bonds": {"N to 1 Al and 1 Ir": 4}, "bonds_to_the_slab_Å": {"N–Al": "2.00", "N–Ir": "2.26"}, "to_the_nearest_other_copy_Å": "3.55", "mean_bader_charge_e": -0.63, "work_function_eV": 3.41, "largest_move_of_a_slab_atom_Å": 0.19, "structure_Å": "C 6.56 6.18 2.51; N 6.55 7.39 1.67; C 6.83 8.51 2.57; C 3.30 8.94 2.51; N 2.16 8.55 1.67; C 1.20 7.91 2.57; C 3.08 1.27 2.51; N 3.08 2.48 1.67; C 3.35 3.60 2.57; C -0.18 4.03 2.51; N -1.32 3.63 1.67; C -2.29 2.99 2.57"}}, {"copies": 5, "per_nm²": 4.9, "each_further_copy_eV": {"rev-vdW-DF2": 3.42, "r²SCAN+rVV10": 3.79, "optB88-vdW": 3.21, "RPBE": 4.95, "range": "1.74 eV, 45% of their mean size (0.58 eV without RPBE)", "signs": "agree"}, "mean_of_all_copies_eV": {"rev-vdW-DF2": 1.74, "r²SCAN+rVV10": 1.91, "optB88-vdW": 1.64, "RPBE": 3.12}, "in_rev-vdW-DF2": {"copies_by_their_bonds": {"N to 1 Al and 1 Ir": 3, "N to 1 Al": 1, "N to 1 Ir": 1}, "bonds_to_the_slab_Å": {"N–Al": "1.88 to 1.99", "N–Ir": "2.03 to 2.40"}, "to_the_nearest_other_copy_Å": "3.15 to 3.38", "mean_bader_charge_e": -0.58, "work_function_eV": 3.69, "largest_move_of_a_slab_atom_Å": 0.7, "structure_Å": "C 7.70 5.77 3.37; N 8.62 4.99 2.57; C 9.55 4.33 3.45; C 3.87 6.63 2.54; N 2.96 6.04 1.58; C 1.81 5.56 2.34; C 5.45 3.51 2.61; N 5.61 2.35 1.71; C 5.57 1.16 2.56; C 6.08 8.89 2.65; N 5.87 9.94 1.65; C 5.66 11.17 2.42; C 2.20 1.38 2.66; N 2.40 0.14 1.96; C 2.64 -1.02 2.79"}}, {"copies": 6, "per_nm²": 5.9, "each_further_copy_eV": {"rev-vdW-DF2": 3.67, "r²SCAN+rVV10": 3.86, "optB88-vdW": 3.45, "RPBE": 5.85, "range": "2.40 eV, 57% of their mean size (0.41 eV without RPBE)", "signs": "agree"}, "mean_of_all_copies_eV": {"rev-vdW-DF2": 2.06, "r²SCAN+rVV10": 2.24, "optB88-vdW": 1.94, "RPBE": 3.57}, "in_rev-vdW-DF2": {"copies_by_their_bonds": {"N to 1 Al and 1 Ir": 4, "N to 1 Al": 2}, "bonds_to_the_slab_Å": {"N–Al": "1.90 to 2.04", "N–Ir": "2.18 to 2.25"}, "to_the_nearest_other_copy_Å": "2.97 to 3.04", "mean_bader_charge_e": -0.63, "work_function_eV": 3.72, "largest_move_of_a_slab_atom_Å": 0.61, "structure_Å": "C 3.32 9.10 2.46; N 2.25 8.58 1.61; C 1.30 7.89 2.46; C -2.02 2.29 2.56; N -1.38 3.29 1.71; C -0.35 3.86 2.58; C -4.12 8.75 3.30; N -3.36 9.67 2.51; C -2.60 10.50 3.40; C 3.98 5.95 3.31; N 3.30 5.01 2.47; C 2.54 4.14 3.32; C 3.76 1.01 2.51; N 4.81 1.59 1.67; C 5.44 2.58 2.54; C -1.49 6.76 2.75; N -2.32 6.13 1.71; C -3.47 5.57 2.42"}}, {"copies": 7, "per_nm²": 6.8, "mean_of_all_copies_eV": {"rev-vdW-DF2": 2.48, "r²SCAN+rVV10": 2.67, "optB88-vdW": 2.35, "RPBE": 4.02}, "in_rev-vdW-DF2": {"copies_by_their_bonds": {"N to 1 Al": 3, "N to 1 Al and 1 Ir": 2, "H to 1 Ir; N to 1 Al": 1, "C to 1 Ir; H to 1 Ir; N to 1 Al and 1 Ir": 1}, "bonds_to_the_slab_Å": {"C–Ir": "2.41", "H–Ir": "1.79", "N–Al": "1.89 to 2.00", "N–Ir": "2.18 to 2.28"}, "to_the_nearest_other_copy_Å": "2.88 to 3.00", "mean_bader_charge_e": -0.69, "work_function_eV": 3.82, "largest_move_of_a_slab_atom_Å": 1.54, "structure_Å": "C 3.95 1.05 3.39; N 2.58 1.45 3.16; C 1.90 1.32 4.44; C 6.24 4.60 2.31; N 7.00 3.40 2.29; C 7.37 3.09 3.67; C 1.82 5.70 3.31; N 2.81 4.82 2.72; C 3.44 4.12 3.84; C 4.82 6.97 3.76; N 5.68 7.64 2.81; C 6.60 8.39 3.63; C 2.56 8.14 1.86; N 2.85 9.48 1.43; C 3.31 10.14 2.66; C -0.66 8.36 2.27; N -1.04 7.23 1.44; C -1.52 6.22 2.38; C 0.03 3.54 2.40; N 0.23 2.35 1.56; C -0.43 1.27 2.30"}}, {"copies": 8, "per_nm²": 7.8, "mean_of_all_copies_eV": {"rev-vdW-DF2": 3.11, "r²SCAN+rVV10": 3.3, "optB88-vdW": 2.98, "RPBE": 4.71}, "in_rev-vdW-DF2": {"copies_by_their_bonds": {"C to 1 Ir; H to 1 Ir; N to 2 Al": 4, "N to 1 Al": 4}, "bonds_to_the_slab_Å": {"C–Ir": "2.41 to 2.44", "H–Ir": "1.74 to 1.76", "N–Al": "1.87 to 2.17"}, "to_the_nearest_other_copy_Å": "2.87 to 2.95", "mean_bader_charge_e": -0.81, "work_function_eV": 3.56, "largest_move_of_a_slab_atom_Å": 1.48, "structure_Å": "C 1.36 4.46 1.71; N 2.68 3.98 1.40; C 3.35 3.84 2.70; C 4.83 9.37 1.71; N 6.15 8.89 1.40; C 6.82 8.75 2.70; C 7.85 5.87 3.95; N 8.51 4.91 3.09; C 9.20 3.89 3.87; C 6.21 3.34 4.33; N 6.80 2.40 3.38; C 7.45 1.44 4.26; C 4.38 0.96 3.95; N 5.04 -0.01 3.09; C 5.73 -1.02 3.87; C -0.73 8.25 4.33; N -0.15 7.32 3.38; C 0.50 6.35 4.26; C 3.18 6.87 1.68; N 4.46 6.36 1.24; C 5.33 6.07 2.39; C 1.86 1.16 2.39; N 0.99 1.45 1.24; C -0.29 1.96 1.69"}}], "denser_layers": "The search stopped once further copies bound over 3.5 eV more weakly than a lone one on PET-MAD. Beyond 6 in the cell further copies bind over 3.5 eV more weakly than a lone one in rev-vdW-DF2, so those rows are forced packings. A real layer may saturate well before that, or take up more by rebuilding the face further.", "whether_the_methods_agree_on_further_copies": {"margin_eV": 0.05, "on_each_member's_sign": {"agree": 6, "disagree": 0}, "on_each_pair's_order": {"agree": 10, "disagree": 1, "too_close_to_tell": 4}}, "doubts": ["Some of these results are doubtful; see the notes after them."], "notes_on_the_results": {"doubts": ["With 7, 8 in the cell, atoms of the slab move by up to 1.5 Å, which the listed structures don't show. So those energies include a lifting of atoms or a rebuilding of the face, which wasn't searched for itself. They can lie several eV a cell above the lowest, so no further copy's energy is listed between such a row and the next."]}, "run_times": ["a search for a fragment's layers with the learned potential PET-MAD (136 atoms): 3,803 s on 16 vCPUs (AMD EPYC).", "anneals by molecular dynamics, and relaxations with a learned potential, and not DFT, 8 runs (73 to 136 atoms): 87 to 123 s each on one shared H100.", "relaxations with a learned potential, and not DFT, 8 runs (73 to 136 atoms): 1 to 2 s each on one shared H100.", "rev-vdW-DF2 relaxation of a slab in our DFT code, 31 runs (64 to 136 atoms): 18 to 193 s each on 16 vCPUs (AMD EPYC).", "rev-vdW-DF2 single point on a slab in our DFT code, with a search for lower electronic states, 10 runs (64 to 136 atoms): 13 to 409 s each on 16 vCPUs (AMD EPYC).", "r²SCAN+rVV10 single point on a slab in our DFT code, with a search for lower electronic states, 9 runs (64 to 136 atoms): 79 to 175 s each on 16 vCPUs (AMD EPYC).", "optB88-vdW single point on a slab in our DFT code, with a search for lower electronic states, 9 runs (64 to 136 atoms): 30 to 67 s each on 16 vCPUs (AMD EPYC).", "RPBE single point on a slab in our DFT code, with a search for lower electronic states, 9 runs (64 to 136 atoms): 19 to 53 s each on 16 vCPUs (AMD EPYC, Intel Xeon)."]}